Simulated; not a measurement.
{"material": "amorphous Al₂Mg₂O₅ on monolayer MoSe₂", "family": "amorphous insulators on monolayer channels", "design": {"channel": "MoSe2", "host": "Mg", "guest": "Al", "share": 0.5, "nitrogen": 0}, "what": "one periodic stack of amorphous Al₂Mg₂O₅ and monolayer MoSe₂, with two interfaces", "formula": "Al34Mg34Mo12H8O89Se24", "method": "A stack is periodic, with one perfect trigonal prismatic sheet of 12 formula units between the two faces of a film of the insulator. The film was melted and quenched alone by the learned potential PET-MAD, with every mass set to 25 u, and four hydrogens on each face, which extra anions balance (two H₂O in an oxide). Restraints kept it within 21 Å, the anions apart, and each hydrogen on an anion near its face. That potential, with D3's dispersion, laid the sheet on the film and set the stack's height. Then r²SCAN+rVV10 relaxed its atoms for up to about eight steps at Γ, and r²SCAN at one other k-point lined up the sheet and the film's middle by the potentials at their atoms. The insulator's edges are medians over 6 cells of the glass alone, which PET-MAD quenched and r²SCAN relaxed. They are from PBE0 with 1/ε∞ of exact exchange, in one snapshot of PET-MAD's zero-point and 300 K vibrations. The sheet is cut from the 2H crystal, as r²SCAN+rVV10 relaxes that. Its edges are the free sheet's in HSE06, each moved as spin–orbit coupling moves r²SCAN's. The code is our DFT code, but for the crystal, the spin–orbit shifts and the glass's ε∞, which are VASP's.", "check_against_measurements": {"summary": "This method failed its check, against 20 barriers for holes by photoemission on MoS₂ and WS₂ of one or more layers. A change of insulator was 1.31 eV off (root mean square), where 0.5 was allowed and predicting no change gives 1.28. The values were 1.0 eV off, and the worst, one each of TiO₂ and ZnO, 2.5 eV. Three changes of channel on silica were 0.95 eV off, against 0.57. Six conduction edges by internal photoemission were from 0.4 eV too low to 1.4 eV too high. These figures are from before hydrogen was tethered to the anions in the melt. The channel's gap, which the barrier for electrons subtracts, is unchecked, as are the density, the permittivity and the bonds.", "properties": {}}, "caveats": ["The barriers rest on the dipoles of the film's faces, which the potential and the assumed amount of hydrogen set, and the standard errors leave that out. The potential feels no long-range field, and nothing keeps a film unpolarised. So a stack's barriers are for the film's middle, between faces whose own can differ by 2 eV. An insulator that is grown on a sheet may meet it quite differently, and its screening of the sheet's gap isn't included.", "A stack has a gap if r²SCAN gives it over 0.3 eV at its one k-point. The others are averaged in, and the mean is unsound if they are the majority.", "By our own rule, a cell is partly crystallised if its cations' strongest Bragg peak is over half a perfect crystal's. Glassy ones have 0.15 to 0.4 of it, and some lie between.", "The hybrid's gaps of these glasses can miss those of real films by about 2 eV either way. Silica's is 9.9 eV against a measured 8.9 (Afanas'ev and Stesmans, 2000).", "The quick quench leaves defects in some films, such as molecules of water, or silicon with under four anions."], "this_stack": {"electron_barrier_ev": 2.241, "hole_barrier_ev": 2.553, "r2scan_gap_at_one_k_point_ev": 1.997}, "mean_of_all_stacks": {"electron_barrier_ev": 2.383, "hole_barrier_ev": 2.412, "percent_with_a_gap": 100.0}, "partly_crystallised": false, "strongest_bragg_peak_of_the_cations": 0.149, "closest_pair_across_without_hydrogen": {"atoms": "Se–O", "angstrom": 3.07}, "hydrogens_on_no_anion": 0, "oxygens_with_two_or_more_hydrogens": 0, "quench_ps": 15.3, "structure_from_learned_potential": {"lattice_angstrom": [[11.46, 0.0, 0.0], [-5.73, 9.924, 0.0], [0.0, 0.0, 26.884]], "sites_fractional": [["Mo", 0.157, 0.6688, 0.0608], ["Se", 0.8258, 0.3361, 0.9999], ["Se", 0.8242, 0.337, 0.1237], ["Mo", 0.3259, 0.0044, 0.0604], ["Se", 0.9918, 0.6705, 0.9993], ["Se", 0.9915, 0.6694, 0.1225], ["Mo", 0.1594, 0.1699, 0.0618], ["Se", 0.826, 0.8378, 0.0001], ["Se", 0.8258, 0.8357, 0.1234], ["Mo", 0.3255, 0.5031, 0.0614], ["Se", 0.9921, 0.1689, 0.0008], ["Se", 0.9929, 0.1696, 0.1239], ["Mo", 0.4926, 0.8356, 0.0613], ["Se", 0.1563, 0.501, 0.0007], ["Se", 0.1578, 0.503, 0.1226], ["Mo", 0.4924, 0.3377, 0.0603], ["Se", 0.1586, 0.004, 0.9993], ["Se", 0.1602, 0.0033, 0.1228], ["Mo", 0.6593, 0.6706, 0.0613], ["Se", 0.3241, 0.3365, 0.9994], ["Se", 0.3272, 0.3375, 0.1226], ["Mo", 0.8261, 0.0029, 0.0625], ["Se", 0.4918, 0.6692, 0.9996], ["Se", 0.4927, 0.6697, 0.1229], ["Mo", 0.6591, 0.1704, 0.0614], ["Se", 0.3258, 0.8358, 0.9991], ["Se", 0.3246, 0.8363, 0.121], ["Mo", 0.8255, 0.5031, 0.061], ["Se", 0.4929, 0.1701, 0.9989], ["Se", 0.4926, 0.1725, 0.1214], ["Mo", 0.9925, 0.8371, 0.0614], ["Se", 0.6596, 0.5047, 0.9991], ["Se", 0.6588, 0.5031, 0.1222], ["Mo", 0.9903, 0.3348, 0.0623], ["Se", 0.6599, 0.0029, 0.0012], ["Se", 0.6577, 0.0034, 0.1232], ["Mg", 0.0368, 0.8617, 0.6476], ["Al", 0.5191, 0.6501, 0.7913], ["O", 0.1463, 0.8195, 0.2834], ["Al", 0.8261, 0.9721, 0.5044], ["Mg", 0.3018, 0.9915, 0.2743], ["O", 0.7717, 0.4103, 0.6462], ["O", 0.9267, 0.1255, 0.2663], ["Mg", 0.8728, 0.4765, 0.5049], ["O", 0.0605, 0.5061, 0.5421], ["O", 0.4677, 0.9526, 0.7059], ["Mg", 0.9902, 0.8178, 0.3158], ["Al", 0.9193, 0.4458, 0.8009], ["O", 0.9969, 0.2233, 0.3927], ["O", 0.6636, 0.1232, 0.6291], ["O", 0.2252, 0.9563, 0.752], ["Mg", 0.8503, 0.7344, 0.5705], ["Mg", 0.8411, 0.1384, 0.8534], ["Al", 0.2281, 0.1674, 0.3401], ["Al", 0.1792, 0.3258, 0.4003], ["O", 0.9789, 0.7278, 0.7092], ["Al", 0.4754, 0.2391, 0.5224], ["O", 0.9403, 0.3184, 0.645], ["Al", 0.693, 0.8872, 0.7596], ["Mg", 0.5541, 0.167, 0.4156], ["O", 0.6368, 0.6985, 0.4926], ["O", 0.0813, 0.0139, 0.3369], ["Mg", 0.527, 0.7927, 0.4849], ["O", 0.1177, 0.9165, 0.4567], ["O", 0.7895, 0.3017, 0.559], ["O", 0.478, 0.3969, 0.5151], ["O", 0.364, 0.209, 0.2973], ["Al", 0.6656, 0.2694, 0.6046], ["Mg", 0.4791, 0.7347, 0.262], ["Al", 0.0585, 0.7625, 0.4248], ["Mg", 0.3649, 0.4015, 0.2769], ["O", 0.7146, 0.1358, 0.4123], ["O", 0.2267, 0.7238, 0.7444], ["O", 0.7809, 0.5583, 0.3089], ["Al", 0.262, 0.0699, 0.4423], ["O", 0.7983, 0.2789, 0.8179], ["O", 0.2352, 0.8873, 0.6527], ["O", 0.3155, 0.6665, 0.4866], ["O", 0.7208, 0.9551, 0.698], ["O", 0.3349, 0.7936, 0.8464], ["O", 0.8173, 0.8126, 0.2867], ["Mg", 0.4696, 0.3681, 0.826], ["O", 0.0025, 0.0801, 0.8679], ["O", 0.5319, 0.8394, 0.4116], ["O", 0.7066, 0.1936, 0.7238], ["O", 0.8558, 0.5541, 0.8169], ["Al", 0.2552, 0.6714, 0.8017], ["O", 0.0079, 0.9722, 0.6991], ["O", 0.8925, 0.4271, 0.3757], ["O", 0.1521, 0.2739, 0.5788], ["Mg", 0.4756, 0.6763, 0.3671], ["Al", 0.8355, 0.3331, 0.6903], ["Al", 0.0741, 0.5453, 0.3661], ["Al", 0.1335, 0.4251, 0.8632], ["Mg", 0.0333, 0.3312, 0.5147], ["Al", 0.1644, 0.6607, 0.5113], ["O", 0.5728, 0.5622, 0.829], ["Mg", 0.8358, 0.1657, 0.597], ["Mg", 0.1384, 0.9291, 0.5315], ["O", 0.6719, 0.2567, 0.283], ["O", 0.5154, 0.0524, 0.8103], ["O", 0.4602, 0.0411, 0.3221], ["Al", 0.2993, 0.8824, 0.7143], ["Mg", 0.7551, 0.7336, 0.4268], ["O", 0.0318, 0.6467, 0.4726], ["O", 0.6384, 0.9172, 0.2585], ["Mg", 0.7216, 0.1707, 0.4985], ["O", 0.1296, 0.5991, 0.6412], ["Mg", 0.9545, 0.033, 0.3818], ["O", 0.3675, 0.0234, 0.4139], ["Mg", 0.3655, 0.8736, 0.3696], ["O", 0.9344, 0.4483, 0.7358], ["O", 0.2987, 0.1373, 0.5052], ["Al", 0.1647, 0.7473, 0.6099], ["Mg", 0.3603, 0.0851, 0.8019], ["O", 0.524, 0.5845, 0.2784], ["Al", 0.9449, 0.979, 0.8143], ["O", 0.3856, 0.5044, 0.41], ["Mg", 0.955, 0.4775, 0.604], ["Al", 0.2546, 0.406, 0.7628], ["O", 0.6496, 0.9975, 0.8803], ["Mg", 0.0773, 0.3259, 0.2889], ["O", 0.9792, 0.3102, 0.8918], ["Al", 0.0295, 0.0876, 0.5764], ["O", 0.3104, 0.669, 0.2245], ["Mg", 0.8373, 0.4247, 0.2974], ["Mg", 0.0671, 0.6174, 0.707], ["Mg", 0.2799, 0.3064, 0.5233], ["Mg", 0.7399, 0.6206, 0.7819], ["O", 0.6537, 0.4893, 0.7202], ["Al", 0.525, 0.2202, 0.3173], ["O", 0.4973, 0.2144, 0.5862], ["O", 0.0544, 0.4948, 0.3012], ["Al", 0.628, 0.0431, 0.6864], ["Al", 0.6895, 0.6467, 0.3052], ["O", 0.2407, 0.1947, 0.407], ["Al", 0.7903, 0.9532, 0.2861], ["Mg", 0.5888, 0.0569, 0.2658], ["Al", 0.4965, 0.3422, 0.7257], ["O", 0.2245, 0.8063, 0.549], ["Mg", 0.7926, 0.603, 0.6738], ["O", 0.6621, 0.724, 0.7498], ["O", 0.3388, 0.5779, 0.7827], ["O", 0.5819, 0.2162, 0.4846], ["Al", 0.1635, 0.1764, 0.8392], ["O", 0.3212, 0.1962, 0.8498], ["O", 0.5347, 0.2692, 0.7797], ["O", 0.3878, 0.3766, 0.762], ["O", 0.1512, 0.7194, 0.3816], ["O", 0.4313, 0.0132, 0.2246], ["O", 0.6703, 0.9718, 0.5075], ["O", 0.9111, 0.0588, 0.6236], ["O", 0.7656, 0.5564, 0.54], ["Al", 0.0419, 0.878, 0.7481], ["O", 0.0929, 0.5258, 0.8232], ["O", 0.8226, 0.9403, 0.4383], ["Al", 0.8824, 0.282, 0.409], ["O", 0.1047, 0.0786, 0.7835], ["Mg", 0.1219, 0.3501, 0.6433], ["O", 0.9263, 0.1378, 0.5315], ["O", 0.9206, 0.8211, 0.7972], ["O", 0.1678, 0.3289, 0.8205], ["O", 0.2704, 0.5131, 0.9011], ["O", 0.1433, 0.0255, 0.5962], ["O", 0.8932, 0.3299, 0.4703], ["O", 0.5656, 0.3173, 0.3723], ["O", 0.2162, 0.317, 0.3327], ["O", 0.7818, 0.9852, 0.3488], ["O", 0.9312, 0.9188, 0.5369], ["Al", 0.5036, 0.9116, 0.8394], ["Mg", 0.1829, 0.1577, 0.7164], ["Al", 0.2784, 0.5303, 0.4493], ["Al", 0.849, 0.9306, 0.6672], ["Mg", 0.5256, 0.4552, 0.4015], ["O", 0.1573, 0.4821, 0.4011], ["Al", 0.6978, 0.9732, 0.4042], ["Al", 0.636, 0.5435, 0.5023], ["O", 0.635, 0.6477, 0.3678], ["O", 0.1682, 0.3257, 0.7091], ["O", 0.1932, 0.3631, 0.4733], ["O", 0.5516, 0.8216, 0.7994], ["Al", 0.6441, 0.2016, 0.7845], ["Mg", 0.3307, 0.0976, 0.6289], ["O", 0.9963, 0.7123, 0.6004], ["O", 0.6909, 0.5272, 0.4424], ["O", 0.8189, 0.012, 0.7959], ["Mg", 0.7878, 0.529, 0.3824], ["O", 0.8166, 0.7762, 0.6398], ["O", 0.3722, 0.7306, 0.3232], ["O", 0.3708, 0.2114, 0.6876], ["Mg", 0.207, 0.6872, 0.2796], ["O", 0.9158, 0.7351, 0.3907], ["O", 0.2153, 0.3846, 0.2373], ["H", 0.2358, 0.4659, 0.2193], ["H", 0.9483, 0.1277, 0.2315], ["H", 0.3102, 0.7081, 0.193], ["H", 0.4191, 0.0009, 0.1895], ["H", 0.945, 0.3394, 0.919], ["H", 0.9172, 0.6356, 0.8343], ["H", 0.6408, 0.9817, 0.9157], ["H", 0.36, 0.5386, 0.8904]]}, "structure_after_r2scan": {"lattice_angstrom": [[11.46, 0.0, 0.0], [-5.73, 9.924, 0.0], [0.0, 0.0, 26.884]], "sites_fractional": [["Mo", 0.115, 0.6557, 0.0602], ["Se", 0.7836, 0.3228, 0.9984], ["Se", 0.7822, 0.3235, 0.1223], ["Mo", 0.2836, 0.9912, 0.0595], ["Se", 0.95, 0.6568, 0.998], ["Se", 0.9488, 0.6562, 0.122], ["Mo", 0.1171, 0.1567, 0.06], ["Se", 0.7843, 0.8248, 0.9981], ["Se", 0.7836, 0.822, 0.1224], ["Mo", 0.283, 0.4896, 0.0598], ["Se", 0.9486, 0.155, 0.9991], ["Se", 0.951, 0.1561, 0.1227], ["Mo", 0.4493, 0.8219, 0.0605], ["Se", 0.1146, 0.489, 0.999], ["Se", 0.1165, 0.4895, 0.1222], ["Mo", 0.4496, 0.324, 0.0586], ["Se", 0.1167, 0.9904, 0.9978], ["Se", 0.1174, 0.9904, 0.1218], ["Mo", 0.6179, 0.6573, 0.0596], ["Se", 0.2815, 0.3235, 0.9971], ["Se", 0.2846, 0.3235, 0.1212], ["Mo", 0.7837, 0.989, 0.0611], ["Se", 0.4502, 0.6568, 0.9982], ["Se", 0.4516, 0.6551, 0.1214], ["Mo", 0.6159, 0.1574, 0.0603], ["Se", 0.2829, 0.8223, 0.9982], ["Se", 0.2816, 0.8237, 0.121], ["Mo", 0.7833, 0.49, 0.0598], ["Se", 0.4502, 0.1566, 0.9973], ["Se", 0.4494, 0.1598, 0.121], ["Mo", 0.9503, 0.8236, 0.06], ["Se", 0.6178, 0.4912, 0.9973], ["Se", 0.6159, 0.4893, 0.1212], ["Mo", 0.949, 0.3222, 0.0609], ["Se", 0.6164, 0.9893, 0.0002], ["Se", 0.6162, 0.9902, 0.1223], ["Mg", 0.0523, 0.8763, 0.6461], ["Al", 0.5277, 0.6493, 0.7891], ["O", 0.157, 0.8246, 0.2815], ["Al", 0.829, 0.9736, 0.5038], ["Mg", 0.3136, 0.9968, 0.2735], ["O", 0.7812, 0.412, 0.6473], ["O", 0.9363, 0.1315, 0.2659], ["Mg", 0.8898, 0.4835, 0.5059], ["O", 0.0732, 0.5078, 0.5421], ["O", 0.4771, 0.9472, 0.7077], ["Mg", 0.0013, 0.8222, 0.3147], ["Al", 0.9249, 0.4429, 0.8015], ["O", 0.0033, 0.2261, 0.3913], ["O", 0.6691, 0.1238, 0.6295], ["O", 0.2346, 0.9604, 0.7521], ["Mg", 0.8564, 0.7439, 0.5694], ["Mg", 0.8495, 0.1337, 0.8546], ["Al", 0.2365, 0.1687, 0.34], ["Al", 0.1844, 0.324, 0.4002], ["O", 0.9833, 0.7308, 0.7082], ["Al", 0.4907, 0.2507, 0.522], ["O", 0.9453, 0.3126, 0.6479], ["Al", 0.7046, 0.8877, 0.7586], ["Mg", 0.5637, 0.1734, 0.4165], ["O", 0.6578, 0.7117, 0.4941], ["O", 0.0883, 0.0174, 0.3349], ["Mg", 0.5357, 0.7967, 0.485], ["O", 0.1291, 0.9189, 0.4597], ["O", 0.8027, 0.3047, 0.5606], ["O", 0.4933, 0.4089, 0.516], ["O", 0.3732, 0.2116, 0.297], ["Al", 0.6762, 0.2741, 0.6051], ["Mg", 0.4894, 0.7397, 0.2615], ["Al", 0.0729, 0.768, 0.4257], ["Mg", 0.3751, 0.4068, 0.2785], ["O", 0.7238, 0.1411, 0.4117], ["O", 0.2314, 0.726, 0.7445], ["O", 0.7941, 0.566, 0.3095], ["Al", 0.271, 0.073, 0.4441], ["O", 0.8056, 0.2755, 0.8193], ["O", 0.2469, 0.8957, 0.6528], ["O", 0.3285, 0.6657, 0.4858], ["O", 0.735, 0.9618, 0.6978], ["O", 0.3453, 0.7793, 0.8472], ["O", 0.828, 0.8182, 0.2852], ["Mg", 0.4756, 0.3673, 0.8291], ["O", 0.008, 0.0776, 0.8709], ["O", 0.5414, 0.8453, 0.411], ["O", 0.7115, 0.1935, 0.7251], ["O", 0.8624, 0.551, 0.8193], ["Al", 0.2628, 0.6657, 0.7991], ["O", 0.0208, 0.9775, 0.7012], ["O", 0.9032, 0.4327, 0.3763], ["O", 0.1567, 0.2749, 0.5751], ["Mg", 0.488, 0.6825, 0.3667], ["Al", 0.8411, 0.3337, 0.6914], ["Al", 0.0851, 0.5493, 0.3665], ["Al", 0.1384, 0.4265, 0.8645], ["Mg", 0.0463, 0.3327, 0.5155], ["Al", 0.181, 0.6625, 0.5119], ["O", 0.5804, 0.561, 0.8267], ["Mg", 0.8392, 0.1632, 0.5966], ["Mg", 0.1354, 0.9116, 0.5352], ["O", 0.6811, 0.2617, 0.2825], ["O", 0.5205, 0.0477, 0.8123], ["O", 0.4704, 0.0457, 0.3214], ["Al", 0.3089, 0.8857, 0.714], ["Mg", 0.769, 0.7416, 0.4269], ["O", 0.0488, 0.6519, 0.4731], ["O", 0.6489, 0.9224, 0.2563], ["Mg", 0.7337, 0.1766, 0.4987], ["O", 0.1178, 0.6106, 0.6405], ["Mg", 0.9627, 0.0363, 0.3804], ["O", 0.377, 0.0281, 0.4143], ["Mg", 0.3788, 0.8795, 0.3701], ["O", 0.9396, 0.4492, 0.7368], ["O", 0.317, 0.1518, 0.5039], ["Al", 0.1752, 0.7588, 0.6079], ["Mg", 0.3676, 0.0845, 0.8055], ["O", 0.5352, 0.5897, 0.2782], ["Al", 0.954, 0.976, 0.8169], ["O", 0.4013, 0.5118, 0.4093], ["Mg", 0.9692, 0.4645, 0.6044], ["Al", 0.2584, 0.3965, 0.7645], ["O", 0.657, 0.987, 0.88], ["Mg", 0.087, 0.3302, 0.2894], ["O", 0.985, 0.3076, 0.893], ["Al", 0.0396, 0.0902, 0.5726], ["O", 0.3195, 0.6757, 0.224], ["Mg", 0.8463, 0.429, 0.2985], ["Mg", 0.0689, 0.6195, 0.7073], ["Mg", 0.2937, 0.3134, 0.5229], ["Mg", 0.7482, 0.6195, 0.7835], ["O", 0.6597, 0.4885, 0.7224], ["Al", 0.535, 0.2248, 0.3174], ["O", 0.5107, 0.2234, 0.5857], ["O", 0.0644, 0.4993, 0.3015], ["Al", 0.6354, 0.0445, 0.6869], ["Al", 0.7015, 0.6531, 0.3047], ["O", 0.2432, 0.192, 0.4068], ["Al", 0.8, 0.9579, 0.2848], ["Mg", 0.599, 0.0618, 0.2654], ["Al", 0.5065, 0.3386, 0.7283], ["O", 0.2509, 0.8079, 0.5491], ["Mg", 0.7938, 0.6109, 0.6763], ["O", 0.6739, 0.7247, 0.7483], ["O", 0.3465, 0.5729, 0.7789], ["O", 0.5994, 0.2294, 0.4847], ["Al", 0.1715, 0.1747, 0.8436], ["O", 0.3293, 0.1939, 0.8547], ["O", 0.5442, 0.2681, 0.7832], ["O", 0.3852, 0.3564, 0.7644], ["O", 0.1624, 0.7237, 0.3811], ["O", 0.4427, 0.0183, 0.2226], ["O", 0.6758, 0.9762, 0.5078], ["O", 0.9396, 0.0779, 0.6264], ["O", 0.7809, 0.564, 0.5405], ["Al", 0.0494, 0.877, 0.7485], ["O", 0.0999, 0.5224, 0.8216], ["O", 0.8309, 0.9476, 0.4375], ["Al", 0.8916, 0.2865, 0.4093], ["O", 0.1155, 0.0766, 0.7882], ["Mg", 0.0985, 0.2857, 0.647], ["O", 0.9273, 0.1389, 0.532], ["O", 0.9306, 0.819, 0.7985], ["O", 0.1798, 0.3294, 0.8251], ["O", 0.271, 0.5302, 0.902], ["O", 0.1586, 0.0392, 0.5951], ["O", 0.9058, 0.3339, 0.4706], ["O", 0.5748, 0.322, 0.3721], ["O", 0.2258, 0.3192, 0.333], ["O", 0.789, 0.9884, 0.3473], ["O", 0.9367, 0.9264, 0.5368], ["Al", 0.5117, 0.9053, 0.8387], ["Mg", 0.2078, 0.1545, 0.7229], ["Al", 0.2901, 0.5313, 0.4477], ["Al", 0.8667, 0.9421, 0.6681], ["Mg", 0.5399, 0.4633, 0.401], ["O", 0.1689, 0.4841, 0.3998], ["Al", 0.7068, 0.9789, 0.4029], ["Al", 0.6517, 0.5527, 0.5026], ["O", 0.6495, 0.6567, 0.3673], ["O", 0.1693, 0.3071, 0.7126], ["O", 0.2031, 0.3635, 0.4715], ["O", 0.5597, 0.8201, 0.7967], ["Al", 0.6506, 0.1979, 0.7865], ["Mg", 0.3433, 0.1055, 0.627], ["O", 0.0288, 0.7628, 0.5886], ["O", 0.7034, 0.536, 0.4422], ["O", 0.8282, 0.008, 0.797], ["Mg", 0.8034, 0.5394, 0.3829], ["O", 0.8297, 0.7874, 0.6398], ["O", 0.3841, 0.7363, 0.3225], ["O", 0.3884, 0.2096, 0.6885], ["Mg", 0.2167, 0.692, 0.2802], ["O", 0.9305, 0.7431, 0.3915], ["O", 0.2274, 0.3928, 0.238], ["H", 0.2484, 0.4758, 0.2211], ["H", 0.9565, 0.1352, 0.2308], ["H", 0.313, 0.7084, 0.1919], ["H", 0.4195, 0.9696, 0.1919], ["H", 0.9442, 0.342, 0.9156], ["H", 0.9252, 0.6339, 0.8356], ["H", 0.6415, 0.9782, 0.9154], ["H", 0.3118, 0.626, 0.8958]]}, "definitions": "The barrier for holes is the channel's valence edge less the insulator's, and that for electrons is the insulator's conduction edge less the channel's. By our own rule, the glass's valence edge passes over one filled level for every 20 anions, which in oxides usually puts it 0.2 to 0.7 eV under the highest, and with nitrogen can put it further. Its conduction edge passes over up to as many empty levels that are spread over fewer than ten atoms.", "run_times": ["r²SCAN and HSE06 on the channel in our DFT code, 2 runs (3 to 12 atoms): 10 to 58 s each on 16 vCPUs (AMD EPYC).", "melt, quench and vibrations of the glass with PET-MAD, 6 runs (126 atoms): 1,269 to 2,663 s each on 4 vCPUs (AMD EPYC, Intel Xeon).", "r²SCAN relaxation of the glass in our DFT code, 6 runs (126 atoms): 90 to 244 s each on 16 vCPUs (AMD EPYC, Intel Xeon).", "levels of the glass in our DFT code, once with HSE06 and twice with dielectric-dependent PBE0, 6 runs (126 atoms): 185 to 324 s each on 16 vCPUs (AMD EPYC).", "melt and quench of the film with PET-MAD, 16 runs (165 atoms): 1,434 to 2,857 s each on 4 vCPUs (AMD EPYC, Intel Xeon).", "relaxation of the sheet on the film with PET-MAD and D3, 16 runs (201 atoms): 438 to 733 s each on 4 vCPUs (AMD EPYC, Intel Xeon).", "r²SCAN+rVV10 relaxation of the stack in our DFT code, 16 runs (201 atoms): 74 to 218 s each on 16 vCPUs (AMD EPYC, Intel Xeon)."]}